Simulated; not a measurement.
{"formula": "Ca3In2As4", "space_group": "Pnnm", "property": "band gap under pressure", "method": {"name": "r²SCAN+rVV10, from cells of slightly less and more volume with the shape and atoms relaxed, at 0 K", "program": "dft", "known_error": "In our tests of r²SCAN on nine mostly stiff crystals without moments, the gap's dE/d ln V was on average 1.0 eV from the measured one and its dE/dP 7 meV per GPa, though a soft crystal's error per GPa can be many times that."}, "caution": "The crystal's structure or ground state is in some doubt; see the notes after the results.", "values": {"gap_slope_with_pressure_meV_per_GPa": 23.5, "gap_slope_with_log_volume_eV": -1.17, "least_direct_gap_slope_with_log_volume_eV": -1.17, "hydrostatic_bulk_modulus_GPa": 49.6}, "structure": {"cell": {"a": 6.606, "b": 16.095, "c": 4.314}, "sites": [["Ca", "2a", 0, 0, 0], ["Ca", "4g", 0.2779, 0.1954, 0], ["In", "4g", 0.14, 0.4117, 0], ["As", "4g", 0.2289, 0.827, 0], ["As", "4g", 0.2576, 0.5708, 0]], "relaxed_in": "r²SCAN+rVV10", "starting_structure": "a calculated one from the Materials Project"}, "ground_state": {"method": "r²SCAN+rVV10", "program": "dft", "energy_above_hull_meV_per_atom": 0, "band_gap_eV": 0.66, "magnetic_order": "none"}, "notes_on_the_results": {"notes": ["With 2% less and more volume (steps of 0.02 in ln V), and the shape and atoms relaxed, the pressure changes by +1.04 and −0.95 GPa, which is a bulk modulus of 49.6 GPa. Each 1% of volume changes a by 0.53%, b by 0.29% and c by 0.18%.", "The r²SCAN+rVV10 gap changes by +23 meV when squeezed and by −24 meV when stretched, so dE/d ln V is −1.17 eV and dE/dP is 23.5 meV per GPa.", "The gap stays direct, so the least direct gap has nearly the same slope.", "The remaining notes are on the crystal's structure and ground state.", "Learned potentials relaxed some other structures of this formula and put them higher, and DFT didn't calculate them, so one may still be lower.", "At its size, the gap in r²SCAN+rVV10 is typically 20 to 40% too narrow, by our tests, and can be under half the real one."]}, "run_times": {"this_property": ["r²SCAN+rVV10 relaxation in a fixed cell, 6 runs (18 atoms, 84 k-points): from 15 s (3 steps) to 35 s (4 steps) on 16 vCPUs, summing to 2.5 min.", "r²SCAN+rVV10 single point with band energies, 3 runs (18 atoms, 48 k-points, bands at 34 k-points): 12 to 15 s each on 16 vCPUs (AMD EPYC), summing to 41 s.", "Together these used 51 vCPU-minutes."]}}